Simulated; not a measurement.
{"what": "The least recoil energy that knocks Br off a surface, as in sputtering and in the ion step of plasma atomic layer etching", "surface": "bare amorphous InGaZnO₄, then modified (added HBr: 1 in the cell, or 0.9 per nm²)", "kick": "It's given to the Br atom, along the outward normal.", "series": "Other records change the material, its ending, the modifier, its coverage, the kicked atoms or the angle.", "method": "Born–Oppenheimer molecular dynamics in plane-wave PAW DFT, with r²SCAN in VASP, a cutoff of 400 eV and no dipole correction. It has Γ alone, Gaussian smearing of 0.08 eV, whose free energy it follows, and the PAW files Br, Ga_d, H, In_d, O and Zn.", "search": "The kicked atoms are given one common velocity, and the rest start still, at 0 K. Velocity Verlet moves them on VASP's forces, with no thermostat and a time step that keeps each move under about 0.1 Å. As bonds stretch, the electrons are solved again from spin-polarised starts, and a lower state is taken. A trial near the threshold then goes back to about where that state became the lower. The energy that it still gains is added to the outward motion of the kicked atoms and their ligands. A trial ends once the leading atom has turned back, or has come clear, with whatever it carries, by 2.5 Å more than the covalent radii's sum and at least 4 Å, or by 0.8 Å less once it's over the whole slab and pulled by under 0.2 eV/Å. One that does neither in 1.6 ps or 700 steps, or that nears the slab's next image, counts as not leaving. One that is clear counts as leaving if it has energy to spare. That is its kinetic energy along the normal, less the binding that remains and the numerical drift of the total energy, of which a hot molecule, or one with atoms that weren't kicked, is charged only its rise's share. The binding comes from the slab and the fragment calculated apart, each neutral and as it stands. Kicks are tried until one that takes it off and one that doesn't lie within 6%. That assumes that a stronger kick never does less, which can fail where the atom runs into others or can take them with it. Where that seemed likely, a weaker kick was tried too.", "limits": "This is one site and one direction, and counts only the first flight. What leaves is taken to be neutral, and the electrons stay in their lowest state that was found. Their total spin is free to change, which a real flight may be too quick for, and would then cost more. There are no vibrations, which would spread the threshold, and no spin–orbit coupling, which would lower it for a heavy open-shell atom. It isn't the ion energy at which sputtering begins, since an ion passes on only part of its energy, and that has to be turned outwards.", "check_against_measurements": "Three thresholds in r²SCAN were checked against electron-beam damage. A threshold's largest part is the energy to free an atom, which was checked by 24 elements' cohesive energies, without zero-point or spin–orbit terms. In r²SCAN those are a mean of 0.36 eV (6%) off, and the differences between elements 0.51 eV (25%), of which 94% have the right sign. The three thresholds meet the marks that were set beforehand, and those differences miss theirs, of 20%. Neither check has a surface of this sort, so it's unchecked.", "slab": "Ga₁₂In₁₂Zn₁₂BrH₇O₅₁, over 116 Å². The slab was cut from a glass that the learned potential PET-MAD-S 1.6 quenched from the melt, and that r²SCAN+rVV10 relaxed to zero stress. Its lower part is held, and carries three split water molecules. That potential placed the water, and annealed the slab, and r²SCAN+rVV10 then chose among several forms. Of the surface before its modification: This is one patch of 1.2 nm² of one glass, whose sites differ from each other and from other patches'. The modified layer is the lowest, in r²SCAN+rVV10 in our DFT code, of those that learned potentials proposed after 4,580 trial structures. A plasma leaves a layer that is less ordered, and often thicker. Its lattice is r²SCAN+rVV10's, from our DFT code. Its free atoms were relaxed in r²SCAN in VASP, to a largest force of 0.03 eV/Å.", "doubts": ["Some of these results are doubtful; see the notes after them."], "the_kicked_atoms": {"about": "In r²SCAN, before the kick. Bonds are judged by distance, up to 1.25 times the covalent radii's sum, but none is counted between a compound's cations, and only one for an H on a non-metal. Bader's charges scatter by about 0.1 e between like atoms.", "kicked_mass_Da": 79.9, "depth_of_the_Br_under_the_highest_atom_Å": 0.0, "bonds_to_the_rest_Å": {"Br–Zn": [2.45, 2.53]}, "Bader_charges_e": {"the_kicked_Br": -0.55, "mean_of_the_atoms_that_hold_it": {"Zn": 1.24}}, "the_slab's_gap_on_these_k_points_eV": 1.78}, "trials_in_r²SCAN": [{"kick_eV": 4.272, "outcome": "Br comes clear, but would fall back", "after_fs": 148, "steps_calculated": 99, "highest_rise_Å": 2.94, "kinetic_energy_along_the_normal_eV": 0.64, "binding_that_remains_eV": 0.7, "spare_eV": -0.06, "gained_by_changes_of_spin_state_eV": 0.02, "drift_of_the_total_energy_%_of_the_kick": 0.0}, {"kick_eV": 4.507, "outcome": "Br leaves", "after_fs": 138, "steps_calculated": 92, "highest_rise_Å": 2.97, "kinetic_energy_along_the_normal_eV": 0.86, "binding_that_remains_eV": 0.7, "spare_eV": 0.16, "gained_by_changes_of_spin_state_eV": 0.02, "drift_of_the_total_energy_%_of_the_kick": -0.1}, {"kick_eV": 6.345, "outcome": "Br leaves", "after_fs": 97, "steps_calculated": 65, "highest_rise_Å": 3.01, "kinetic_energy_along_the_normal_eV": 2.71, "binding_that_remains_eV": 0.71, "spare_eV": 1.99, "gained_by_changes_of_spin_state_eV": 0.01, "drift_of_the_total_energy_%_of_the_kick": 0.2}], "the_slowest_flight_that_left": {"about": "In r²SCAN, after the kick of 4.507 eV. The rise, the kinetic energy and the pull are along the normal, for the centre of mass of the kicked atoms with any ligands that hung on them, less any that have broken away. Their moment is that within the PAW spheres, which hold only part of it.", "columns": ["fs", "rise_Å", "kinetic_energy_eV", "the_cell's_potential_energy_eV", "pull_back_eV_per_Å", "moment_μB"], "rows": [[16.3, 0.52, 3.9, 0.6, 1.82, 0.0], [34.3, 1.04, 2.91, 1.55, 1.86, 0.0], [53.8, 1.52, 2.09, 2.34, 1.56, 0.0], [77.8, 2.01, 1.44, 2.97, 1.1, 0.0], [107.8, 2.52, 1.04, 3.28, 0.55, 0.24]], "hardest_pull_eV_per_Å": 1.96, "at_a_rise_of_Å": 0.79, "as_Br_comes_clear": {"angle_from_the_normal_deg": 6, "kinetic_energy_of_its_sideways_motion_eV": 0.01, "kinetic_energy_of_the_slab_eV": 0.32, "largest_move_of_an_atom_of_the_slab_Å": 0.55}}, "tests_of_the_method": {"The frozen removal energy in r²SCAN on a shifted 2×2 mesh": {"eV": 4.57, "difference_eV": 0.25, "difference_%": 5.9}}, "structure": {"about": "In Å, with atoms counted from 0.", "cell": [[10.829, 0.0, 0.0], [0.318, 10.751, 0.0], [0.0, 0.0, 25.9]], "symbols": ["O", "O", "Zn", "Zn", "O", "In", "In", "O", "O", "O", "Zn", "O", "O", "In", "Ga", "Ga", "O", "O", "O", "O", "O", "Zn", "O", "In", "In", "O", "O", "O", "O", "In", "O", "In", "Zn", "O", "Ga", "Zn", "In", "O", "Zn", "O", "O", "H", "H", "O", "H", "H", "O", "H", "H", "In", "O", "O", "O", "O", "Ga", "O", "O", "Zn", "O", "O", "Ga", "O", "O", "O", "O", "Ga", "Ga", "In", "Zn", "O", "Zn", "In", "In", "Ga", "O", "O", "O", "O", "Ga", "O", "O", "Zn", "O", "Zn", "O", "O", "O", "O", "O", "Ga", "O", "Ga", "Ga", "Br", "H"], "positions": [[8.868, 9.608, 3.05], [4.489, 2.702, 5.114], [3.717, 7.121, 3.902], [6.086, 3.032, 4.03], [6.423, 4.947, 3.963], [3.377, 4.463, 5.578], [2.622, 1.39, 5.402], [1.716, 3.176, 5.243], [3.888, 10.652, 4.162], [0.259, 7.92, 5.051], [0.766, 6.134, 4.088], [2.601, 5.678, 4.016], [10.501, 5.272, 5.447], [7.698, 0.346, 4.124], [4.83, 9.322, 5.173], [9.493, 8.29, 4.071], [5.386, 7.717, 4.442], [3.435, 8.628, 6.243], [8.09, 4.944, 6.619], [6.345, 10.305, 5.376], [8.415, 7.617, 5.45], [1.709, 9.127, 5.236], [9.246, 10.39, 5.787], [6.727, 6.307, 5.645], [10.23, 7.105, 6.838], [7.258, 2.042, 5.269], [2.184, 5.177, 7.183], [3.678, 0.929, 7.12], [9.913, 2.411, 6.734], [0.573, 3.853, 6.89], [4.987, 5.459, 6.582], [7.68, 9.351, 6.783], [4.381, 7.154, 7.381], [0.994, 0.127, 5.881], [10.218, 0.599, 6.681], [8.079, 2.971, 6.749], [5.629, 1.426, 6.6], [6.286, 7.765, 7.385], [2.419, 8.978, 7.968], [6.467, 2.804, 7.964], [10.09, 6.826, 2.95], [9.985, 6.903, 2.0], [9.552, 5.044, 5.396], [6.706, 1.677, 2.732], [6.159, 1.301, 2.038], [6.772, 5.285, 3.134], [2.513, 8.651, 3.381], [1.832, 8.44, 2.737], [3.297, 10.146, 3.561], [2.37, 5.439, 9.218], [0.597, 8.432, 7.963], [3.243, 7.333, 8.928], [10.432, 5.517, 8.215], [7.141, 5.662, 9.172], [10.192, 9.231, 9.101], [8.806, 8.276, 8.208], [6.542, 0.06, 8.024], [5.685, 4.558, 8.294], [2.87, 10.267, 9.285], [1.485, 2.483, 8.48], [2.924, 1.269, 8.799], [9.953, 0.28, 8.515], [4.254, 4.609, 9.623], [4.322, 1.721, 9.95], [9.011, 3.403, 9.332], [8.683, 4.992, 8.426], [7.119, 7.529, 9.152], [6.372, 1.13, 9.724], [3.879, 8.423, 10.453], [2.471, 8.671, 11.722], [9.109, 0.142, 11.855], [1.998, 3.004, 12.059], [10.595, 1.968, 9.638], [4.71, 3.346, 10.877], [7.339, 7.881, 13.054], [8.352, 7.808, 10.615], [1.281, 1.419, 11.049], [10.437, 6.825, 12.588], [8.245, 3.399, 11.049], [7.554, 10.672, 11.275], [1.259, 4.719, 10.848], [0.674, 8.383, 12.315], [9.416, 2.041, 11.527], [1.808, 10.292, 10.937], [3.867, 3.456, 12.468], [6.516, 2.895, 10.962], [5.79, 8.437, 10.273], [8.826, 4.975, 11.846], [10.659, 9.619, 10.835], [8.571, 6.85, 12.209], [0.27, 3.632, 13.132], [7.067, 8.925, 11.561], [10.71, 5.12, 12.008], [-0.333, 10.073, 13.904], [-0.404, 2.947, 12.887]], "held_atoms": [0, 1, 2, 3, 4, 5, 6, 7, 8, 9, 10, 11, 12, 13, 14, 15, 16, 17, 18, 19, 20, 21, 22, 23, 24, 25, 26, 27, 28, 29, 30, 31, 32, 33, 34, 35, 36, 37, 38, 39, 40, 41, 42, 43, 44, 45, 46, 47, 48], "kicked_atoms": [93], "direction_of_the_kick": [0, 0, 1], "moves_of_over_0.2_Å_by_the_end_of_the_trial_at_4.507_eV": {"O 50": [-0.01, -0.09, 0.22], "Ga 54": [-0.03, -0.05, 0.2], "Zn 81": [0.14, -0.15, 0.06], "O 88": [-0.06, 0.02, 0.27], "O 90": [0.14, 0.19, 0.17], "Br 93": [0.04, -0.13, 2.97], "H 94": [0.09, 0.22, 0.49]}}, "notes_on_the_results": {"doubts": ["At 4.272 eV much binding remained where the trajectory stopped, 0.70 eV (16% of the kick). That usually means that the fragment still shares charge with the slab, which r²SCAN exaggerates. Any further loss to the slab is neglected.", "At 4.507 eV much binding remained where the trajectory stopped, 0.70 eV (16% of the kick). That usually means that the fragment still shares charge with the slab, which r²SCAN exaggerates. Any further loss to the slab is neglected."]}, "run_times": ["r²SCAN relaxation in VASP (95 atoms): 1,063 s on 16 vCPUs (AMD EPYC).", "single point in VASP (r²SCAN), 7 runs (94 to 95 atoms): 220 to 2,438 s each on 16 vCPUs (AMD EPYC, Intel Xeon).", "single points of a free atom or molecule in VASP, in several spin states (r²SCAN) (1 atoms): 54 s on 16 vCPUs (AMD EPYC).", "a leg of a r²SCAN trajectory in VASP, 11 runs (95 atoms): 1,057 to 5,860 s each on 16 vCPUs (AMD EPYC).", "single points in VASP (r²SCAN, r²SCAN+rVV10, PBEsol, RPBE), 2 runs (94 to 95 atoms): 347 to 1,494 s each on 16 vCPUs (AMD EPYC, Intel Xeon).", "single points of a free atom or molecule in VASP, in several spin states (r²SCAN, r²SCAN+rVV10, PBEsol, RPBE) (1 atoms): 83 s on 16 vCPUs (AMD EPYC).", "r²SCAN single point in VASP, with Bader's charges by critic2 (95 atoms): 132 s on 16 vCPUs (AMD EPYC).", "single points in VASP (r²SCAN, HSE06), 2 runs (94 to 95 atoms): 917 to 2,199 s each on 16 vCPUs (AMD EPYC).", "single points of a free atom or molecule in VASP, in several spin states (r²SCAN, HSE06) (1 atoms): 62 s on 16 vCPUs (Intel Xeon)."]}